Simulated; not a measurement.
{"formula": "Sr2CrCl6", "space_group": "P2_1/c", "property": "band gap", "method": {"name": "HSE06, without phonons or spin–orbit coupling", "program": "dft", "known_error": "In our tests on 44 magnetic insulators of 3d metals, HSE06 missed the measured gap, mostly an edge of absorption, by 0.7 eV on average, and was usually too wide."}, "notes": ["Excitations within a partly filled d shell can absorb light far below this gap.", "Coordinates of k are in the reciprocal axes of the conventional cell.", "The remaining notes are on the crystal's structure and ground state.", "r²SCAN+U+rVV10 can choose the wrong magnetic order, or give one to a crystal that really has none."], "caution": "The crystal's structure or ground state is in some doubt; see the notes after the results.", "values": {"band_gap_eV": 3.34, "gap_type": "direct", "valence_top_at": "Γ", "conduction_bottom_at": "Γ", "least_direct_gap_eV": 3.34, "sizes_of_the_largest_moments_within_atomic_spheres_μB": {"Cr": 3.43}}, "structure": {"cell": {"a": 6.33, "b": 7.773, "c": 10.987, "beta": 123.94}, "sites": [["Sr", "4e", 0.2857, 0.1145, 0.7409], ["Cr", "2a", 0, 0, 0], ["Cl", "4e", 0.1393, 0.0282, 0.25], ["Cl", "4e", 0.2223, 0.6831, 0.0583], ["Cl", "4e", 0.3736, 0.1573, 0.0516]], "relaxed_in": "r²SCAN+U+rVV10 (U = 1 eV on Cr)", "starting_structure": "a calculated one from the Alexandria database"}, "ground_state": {"method": "r²SCAN+U+rVV10", "program": "dft", "energy_above_hull_meV_per_atom": 1, "band_gap_eV": 1.64, "magnetic_order": "ferromagnetic", "kind_of_order_is_decided_in_this_method": false}, "notes_on_the_results": {"notes": ["Both edges belong to the majority spin.", "The conduction bands are as low at a point near k = (0.15, 0, 0.09), to within 0.01 eV.", "The remaining notes are on the crystal's structure and ground state.", "The magnetic order is undecided, since the lowest states are too close to rank with confidence.", "The gap depends on the order: in r²SCAN+U+rVV10 and on the same k-points, another state, with opposed spins and no net moment, has a gap that is 0.05 eV wider."]}, "run_times": {"this_property": ["HSE06 single point with band energies (18 atoms, 16 k-points, bands at 2 k-points, spin-polarised): 65 s on 16 vCPUs (Intel Xeon)."]}}